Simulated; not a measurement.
{"formula": "BaCl2·2H2O", "space_group": "P2_1/c", "property": "elastic stiffness", "method": {"name": "r²SCAN, from the stresses under strains of about 1% with the atoms relaxed, at 0 K", "program": "dft", "known_error": "In our tests of r²SCAN on semiconductors and insulators without moments, the bulk modulus was typically 6% from the measured one (167 crystals), and the shear modulus 4%, mostly too high (57)."}, "notes": ["The constants are the independent ones, in Voigt's notation, with x along a and y in the plane of a and b.", "The first three moduli are a polycrystal's, as Hill's means of Reuss's and Voigt's bounds, and they give the sound speeds and the Debye temperature. The hydrostatic bulk modulus is a single crystal's, in the limit of zero pressure. The minimum conductivity is Cahill's estimate of what vibrations alone would carry in the same solid fully disordered, at high temperature, and isn't the crystal's.", "An elastically stable crystal can still have unstable vibrations.", "The remaining notes are on the crystal's structure and ground state.", "The gap in r²SCAN is typically 20 to 30% too narrow, by our tests."], "values": {"bulk_modulus_GPa": 31.7, "shear_modulus_GPa": 12.3, "young_modulus_GPa": 32.6, "poisson_ratio": 0.33, "elastically_stable": true, "elastic_constants_GPa": {"C11": 38.8, "C12": 23.7, "C13": 26.6, "C22": 45.8, "C23": 24.3, "C33": 56.5, "C44": 11.2, "C55": 18.8, "C66": 13.2, "C15": 5.6, "C25": -0.3, "C35": -4.2, "C46": 0.2}, "density_g_per_cm3": 3.11, "hydrostatic_bulk_modulus_GPa": 31.2, "bulk_modulus_bounds_GPa": [31.2, 32.3], "shear_modulus_bounds_GPa": [11.4, 13.1], "universal_anisotropy_index": 0.75, "bulk_over_shear_modulus": 2.59, "young_moduli_along_x_y_z_GPa": [19.3, 29.4, 33.3], "linear_compressibilities_along_x_y_z_per_TPa": [16.2, 10.7, 5.24], "longitudinal_sound_speed_km_per_s": 3.93, "transverse_sound_speed_km_per_s": 1.98, "mean_sound_speed_km_per_s": 2.22, "debye_temperature_K": 272, "minimum_lattice_thermal_conductivity_W_per_m_K": 0.74}, "measured": ["Measured: density 3.1 g/cm³ (monoclinic, 298 K).", "Measured: density 3.097 g/cm³ (listed as specific gravity).", "Measured: density 3.097 g/cm³ (monoclinic, 297 K)."], "structure": {"cell": {"a": 6.718, "b": 10.926, "c": 9.68, "beta": 132.79}, "sites": [["Ba", "4e", 0.104, 0.2144, 0.1472], ["O", "4e", 0.3059, 0.1486, 0.5103], ["O", "4e", 0.4409, 0.6411, 0.5616], ["H", "4e", 0.2394, 0.0656, 0.4923], ["H", "4e", 0.4366, 0.6252, 0.4599], ["H", "4e", 0.4823, 0.562, 0.6237], ["H", "4e", 0.5034, 0.1378, 0.6024], ["Cl", "4e", 0.0743, 0.5812, 0.7099], ["Cl", "4e", 0.3392, 0.6036, 0.2001]], "relaxed_in": "r²SCAN", "starting_structure": "a measured one from the Crystallography Open Database"}, "ground_state": {"method": "r²SCAN", "program": "dft", "energy_above_hull_meV_per_atom": 0, "magnetic_order": "none"}, "run_times": {"this_property": ["r²SCAN relaxation in a fixed cell for the elastic constants, 9 runs (36 atoms, 36 k-points): from 16 s to 27 s (both of those: 5 steps) on 16 vCPUs (AMD EPYC), summing to 3.3 min."]}}